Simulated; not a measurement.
{"material": "amorphous Ta₅₅Hf₄₅ oxide", "family": "amorphous high-κ oxides", "design": {"base": "Hf", "second": "Ta", "second_percent": 55, "third": null, "third_percent": 0, "fourth": null, "fourth_percent": 0, "nitrogen": 0}, "nominal_atomic_percent": {"Hf": 13.74, "O": 69.47, "Ta": 16.79}, "method": "One cell of this glass, which learned potentials quenched from the melt and DFT then relaxed. One cell's values scatter about the glass's. Springs kept the hot anions from pairing. So fast a quench leaves more disorder than a real glass has, and the composition may really crystallise or unmix. VASP then calculated the cells in r²SCAN+rVV10 at one k-point, without spin. A cell counts as relaxed if no force is over 0.15 eV/Å. A learned potential proposes how the ions follow a strain or a field, and directions in which it slides are pinned. That can leave one cell's modulus a fifth too high. The moduli are Voigt's averages, an upper bound. Neighbours are counted within 1.32 times the cation's usual distance to its three nearest anions, and their means are over the cations. The mean bond length averages each kind of bond's median. The formation energy is from the elements' crystals and molecules, whose runs had their own cutoff and k-meshes, with no correction. The electrons' responses are plain r²SCAN's. The spectrum is of independent electrons on a finer mesh, with the empty bands raised by HSE06's shift. Tauc's line is fitted where α is 30,000 to 200,000 per cm, and no gap is given where it ends well below the cells' lowest transitions. The index is at 633 nm, from ε∞ in a finite field, with that spectrum's dispersion.", "check_against_measurements": {"summary": "Against measurements on dense films and bulk glasses of oxides and oxynitrides, this method's mean error, and its root-mean-square error in a change, were: density 1% low and 5% (45 cases); Young's modulus 18% low and 21% (29 cases); index 1% high and 3% (34 cases); dielectric constant κ 3% low and 37% (76 cases); Tauc gap 13% low and 23% (31 cases, and 1 with no value). Over amorphous materials of all sorts, they were 1% high and 2% for 50 bond lengths, and 1% high and 13% for 53 coordination numbers. No formation energy or thermal conductivity was compared.", "properties": {"density": {"bar": "met", "least_change_taken_as_resolved": "12%"}, "Young's modulus": {"bar": "missed, with an error in a change of 21% (23% among films), against a bar of 11% and 64% for predicting no change", "least_change_taken_as_resolved": "26%"}, "refractive index": {"bar": "missed, with an error in a change of 4.1% among films, against a bar of 3.5% and 19% for predicting no change", "least_change_taken_as_resolved": "7%"}, "dielectric constant κ": {"bar": "missed, with an error in a change of 37% (45% among films), against a bar of 15% and 90% for predicting no change", "least_change_taken_as_resolved": "57%"}, "Tauc gap": {"bar": "missed, with an error in a change of 23%, against a bar of 9% and 39% for predicting no change", "least_change_taken_as_resolved": "26%"}, "mean bond length": {"bar": "missed, with an error in a change of 2.7% among films, against a bar of 2% and 22% for predicting no change", "least_change_taken_as_resolved": "4%"}, "mean coordination number": {"bar": "missed, with an error in a change of 13% (15% among films), against a bar of 10% and 69% for predicting no change", "least_change_taken_as_resolved": "17%"}}}, "atoms_in_the_cell": {"Hf": 13, "O": 71, "Ta": 18}, "density_g_per_cm3": 8.558, "youngs_modulus_gpa": 112.352, "mean_coordination": 6.065, "mean_bond_length_angstrom": 2.029, "formation_energy_ev_per_atom": -3.302, "bulk_modulus_gpa": 102.483, "shear_modulus_gpa": 42.645, "failures": [], "structure_from_the_learned_potential": {"cubic_cell_side_angstrom": 10.979, "positions_angstrom": {"Hf": [[0.322, 4.982, 3.712], [10.777, 6.339, 0.598], [2.33, 7.16, 8.949], [5.17, 8.107, 0.012], [5.227, 1.929, 7.983], [1.504, 10.002, 5.028], [6.601, 2.754, 5.092], [6.299, 7.837, 3.364], [5.11, 10.844, 4.757], [2.244, 10.247, 9.781], [0.12, 5.176, 7.151], [10.145, 8.616, 3.031], [7.876, 7.35, 9.029]], "O": [[3.845, 5.455, 6.112], [6.761, 6.265, 2.256], [4.645, 6.97, 4.078], [1.701, 6.475, 10.819], [6.353, 9.964, 3.367], [0.671, 7.188, 7.493], [6.637, 3.668, 3.322], [4.419, 6.294, 0.682], [1.815, 5.183, 8.373], [3.408, 8.433, 10.249], [0.762, 3.118, 7.472], [0.297, 3.037, 4.043], [9.122, 4.918, 1.102], [0.973, 8.684, 9.471], [3.979, 4.076, 2.173], [6.853, 1.163, 1.557], [5.426, 9.102, 5.964], [7.36, 2.281, 7.283], [6.024, 8.501, 8.965], [6.494, 1.831, 9.726], [0.922, 2.396, 10.542], [0.358, 10.803, 10.488], [10.47, 6.646, 2.779], [3.233, 9.063, 7.933], [8.637, 2.413, 4.645], [6.786, 10.774, 8.05], [2.698, 10.368, 0.8], [10.832, 0.485, 4.983], [9.26, 10.828, 2.966], [8.74, 9.607, 6.283], [3.38, 10.167, 3.888], [2.309, 5.435, 3.32], [10.842, 4.763, 10.096], [10.798, 8.468, 1.073], [1.02, 9.644, 3.086], [4.447, 0.053, 9.439], [9.165, 4.29, 7.574], [6.777, 4.709, 5.786], [1.234, 5.456, 5.503], [9.274, 9.083, 8.665], [9.742, 5.237, 5.194], [5.984, 3.953, 8.608], [4.691, 8.609, 1.968], [9.518, 7.271, 10.295], [9.026, 2.722, 10.127], [9.209, 6.872, 7.308], [6.925, 7.102, 10.834], [2.824, 4.242, 10.791], [4.243, 6.241, 8.544], [9.788, 1.012, 7.463], [2.359, 8.125, 5.28], [7.651, 7.287, 4.781], [5.127, 1.724, 3.855], [1.735, 0.817, 8.525], [10.657, 8.472, 5.051], [0.671, 4.596, 1.593], [5.02, 3.139, 6.401], [2.338, 7.447, 2.031], [4.63, 0.387, 6.753], [8.753, 10.215, 0.303], [6.763, 6.444, 7.455], [10.005, 2.209, 1.856], [7.86, 5.234, 9.674], [6.207, 9.915, 0.43], [4.408, 1.635, 0.915], [6.968, 0.657, 5.38], [3.539, 2.736, 8.693], [0.606, 10.004, 6.992], [6.317, 3.832, 0.707], [8.173, 8.55, 2.393], [2.121, 0.791, 5.815]], "Ta": [[8.161, 5.962, 5.916], [1.989, 3.487, 9.335], [5.617, 0.695, 10.882], [7.34, 5.365, 0.73], [0.74, 1.218, 7.034], [10.233, 9.353, 10.42], [10.459, 3.291, 0.335], [5.017, 9.617, 7.705], [10.017, 1.674, 3.737], [2.843, 9.218, 2.22], [5.36, 2.885, 2.195], [2.874, 5.535, 1.289], [7.725, 10.446, 1.907], [8.117, 0.28, 6.873], [5.257, 5.203, 7.375], [7.984, 3.502, 8.776], [3.009, 6.464, 4.809], [10.349, 8.608, 6.96]]}}, "structure_relaxed_by_dft": {"cubic_cell_side_angstrom": 10.921, "positions_angstrom": {"Hf": [[0.298, 4.923, 3.696], [10.734, 6.317, 0.598], [2.328, 7.116, 8.899], [5.142, 8.044, 0.002], [5.211, 1.905, 7.943], [1.507, 9.924, 5.007], [6.565, 2.758, 5.056], [6.254, 7.81, 3.393], [5.046, 10.816, 4.722], [2.231, 10.22, 9.71], [0.117, 5.165, 7.154], [10.075, 8.563, 3.031], [7.84, 7.307, 8.981]], "O": [[3.765, 5.417, 6.12], [6.737, 6.24, 2.283], [4.633, 6.874, 4.058], [1.696, 6.45, 10.76], [6.295, 9.929, 3.345], [0.688, 7.16, 7.471], [6.695, 3.612, 3.265], [4.424, 6.241, 0.661], [1.819, 5.149, 8.337], [3.376, 8.413, 10.211], [0.754, 3.122, 7.415], [0.341, 2.972, 4.048], [9.081, 4.902, 1.095], [0.962, 8.65, 9.425], [3.998, 4.068, 2.17], [6.79, 1.17, 1.551], [5.392, 9.028, 5.891], [7.314, 2.288, 7.226], [6.011, 8.462, 8.905], [6.48, 1.822, 9.677], [0.931, 2.357, 10.55], [0.365, 10.78, 10.425], [10.422, 6.606, 2.767], [3.197, 9.024, 7.884], [8.622, 2.378, 4.722], [6.726, 10.755, 7.985], [2.694, 10.352, 0.784], [10.779, 0.455, 5.0], [9.215, 10.755, 2.972], [8.694, 9.568, 6.237], [3.355, 10.084, 3.846], [2.285, 5.325, 3.308], [10.801, 4.701, 10.005], [10.725, 8.435, 1.077], [1.005, 9.575, 3.067], [4.407, 0.066, 9.354], [9.093, 4.281, 7.515], [6.678, 4.728, 5.697], [1.183, 5.457, 5.474], [9.198, 9.054, 8.611], [9.656, 5.162, 5.116], [5.963, 3.929, 8.572], [4.663, 8.541, 1.96], [9.505, 7.236, 10.214], [8.979, 2.673, 10.083], [9.191, 6.826, 7.274], [6.932, 7.098, 10.797], [2.791, 4.2, 10.74], [4.246, 6.231, 8.53], [9.744, 1.033, 7.431], [2.36, 8.07, 5.266], [7.666, 7.29, 4.766], [5.07, 1.746, 3.839], [1.746, 0.902, 8.49], [10.614, 8.442, 5.04], [0.661, 4.554, 1.574], [4.983, 3.13, 6.368], [2.322, 7.358, 2.059], [4.585, 0.376, 6.699], [8.695, 10.194, 0.283], [6.738, 6.397, 7.418], [9.888, 2.214, 1.884], [7.83, 5.215, 9.633], [6.156, 9.856, 0.438], [4.357, 1.656, 0.884], [6.901, 0.662, 5.328], [3.558, 2.77, 8.642], [0.636, 9.966, 6.994], [6.275, 3.81, 0.663], [8.111, 8.506, 2.356], [2.142, 0.786, 5.755]], "Ta": [[8.12, 5.918, 5.881], [1.956, 3.426, 9.277], [5.566, 0.686, 10.813], [7.295, 5.353, 0.745], [0.744, 1.225, 6.962], [10.184, 9.321, 10.36], [10.401, 3.265, 0.354], [4.991, 9.553, 7.638], [9.966, 1.646, 3.745], [2.822, 9.154, 2.179], [5.367, 2.853, 2.157], [2.87, 5.471, 1.291], [7.673, 10.387, 1.892], [8.077, 0.311, 6.806], [5.22, 5.157, 7.334], [7.937, 3.477, 8.749], [2.973, 6.397, 4.773], [10.298, 8.577, 6.946]]}}, "run_times": ["melt and quench on the learned potential PET-MAD-S 1.6, 6 runs (98 to 102 atoms): 3,656 to 4,637 s each on 4 vCPUs (Intel Xeon).", "r²SCAN+rVV10 relaxation in VASP, 6 runs (98 to 102 atoms): 381 to 3,052 s each on 16 vCPUs (AMD EPYC, Intel Xeon).", "r²SCAN response to a field in VASP, 4 runs (98 to 102 atoms): 1,253 to 2,484 s each on 16 vCPUs (AMD EPYC, Intel Xeon).", "r²SCAN+rVV10 force constants in VASP, 4 runs (98 to 102 atoms): 542 to 942 s each on 16 vCPUs (AMD EPYC, Intel Xeon).", "r²SCAN+rVV10 elastic constants in VASP, 6 runs (98 to 102 atoms): 823 to 1,348 s each on 16 vCPUs (AMD EPYC, Intel Xeon).", "HSE06 levels in VASP, 4 runs (98 to 102 atoms): 168 to 275 s each on 16 vCPUs (AMD EPYC, Intel Xeon).", "r²SCAN optical spectrum in VASP, 4 runs (98 to 102 atoms): 431 to 708 s each on 16 vCPUs (AMD EPYC, Intel Xeon)."]}